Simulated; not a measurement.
{"formula": "C10H28ClN5O11S", "space_group": "C2", "property": "band gap", "method": {"name": "HSE06, without phonons or spin–orbit coupling, but for the values that name the coupling", "program": "dft", "known_error": "In our tests on crystals of molecules or rare-gas atoms, HSE06's gap was 2 to 4.6 eV narrower than our G₀W₀'s and 3.8 narrower than one measured band gap, though 0.3 above one edge of absorption."}, "notes": ["The nitrate ion also absorbs light near 4.1 eV, by an excitation within the ion, which a band gap leaves out (in water at 303 nm: Holliman et al., 2017, Sci. Rep. 7, 11105).", "Coordinates of k are in the reciprocal axes of the conventional cell."], "values": {"band_gap_eV": 5.53, "gap_type": "direct", "valence_top_at": "zone-boundary point k = (1, 0, −0.5)", "conduction_bottom_at": "zone-boundary point k = (1, 0, −0.5)", "least_direct_gap_eV": 5.53, "band_gap_with_spin_orbit_eV": 5.53}, "structure": {"cell": {"a": 13.245, "b": 9.379, "c": 8.951, "beta": 122.35}, "sites": [["C", "4c", 0.1471, 0, 0.8166], ["C", "4c", 0.1866, 0.2898, 0.4729], ["C", "4c", 0.1817, 0.2458, 0.7437], ["C", "4c", 0.2036, 0.144, 0.8913], ["C", "4c", 0.2146, 0.1836, 0.6179], ["H", "4c", 0.0003, 0.9052, 0.6582], ["H", "4c", 0.0871, 0.2742, 0.6698], ["H", "4c", 0.0978, 0.3361, 0.4159], ["H", "4c", 0.1163, 0.7045, 0.982], ["H", "4c", 0.1358, 0.5302, 0.0074], ["H", "4c", 0.1459, 0.6113, 0.85], ["H", "4c", 0.1314, 0.1359, 0.2735], ["H", "4c", 0.1639, 0.1894, 0.9604], ["H", "4c", 0.1599, 0.2905, 0.2217], ["H", "4c", 0.1623, 0.0866, 0.5571], ["H", "4c", 0.1905, 0.6552, 0.312], ["H", "4c", 0.2315, 0.3439, 0.8037], ["H", "4c", 0.2516, 0.3764, 0.5229], ["H", "4c", 0.2266, 0.6836, 0.636], ["O", "2a", 0, 0.7941, 0], ["O", "4c", 0.0304, 0.0064, 0.7099], ["O", "4c", 0.0475, 0.7626, 0.4144], ["O", "4c", 0.0967, 0.9939, 0.0868], ["O", "4c", 0.1, 0.582, 0.6325], ["O", "4c", 0.2059, 0.8914, 0.8478], ["N", "2a", 0, 0.9289, 0], ["N", "4c", 0.1667, 0.6217, 0.9794], ["N", "4c", 0.1895, 0.2204, 0.3261], ["S", "2b", 0, 0.6719, 0.5], ["Cl", "2a", 0, 0.3936, 0]], "relaxed_in": "r²SCAN+rVV10", "starting_structure": "a measured one from the Crystallography Open Database"}, "ground_state": {"method": "r²SCAN+rVV10", "program": "dft", "energy_above_hull_meV_per_atom": 177, "band_gap_eV": 4.04, "magnetic_order": "none"}, "notes_on_the_results": {"notes": ["The valence bands are as high at the zone-boundary point k = (1, 0, 0), to within 0.01 eV.", "Spin–orbit coupling doesn't change the gap in r²SCAN on this structure, and so is taken not to change HSE06's.", "The remaining notes are on the crystal's structure and ground state.", "Its volume ends 6% smaller than in the measured structure from which it began. The calculation leaves out thermal and zero-point expansion."]}, "run_times": {"this_property": ["HSE06 single point with band energies (56 atoms, 12 k-points, bands at 3 k-points): 31 s on 16 vCPUs (AMD EPYC).", "r²SCAN single point, 2 runs (56 atoms): 7 s (24 k-points) and 25 s (80 k-points) on 16 vCPUs (Intel Xeon).", "r²SCAN single point with band energies, 2 runs (56 atoms, 24 k-points): 15 s (bands at 19 k-points) and 23 s (bands at 73 k-points) on 16 vCPUs (AMD EPYC).", "r²SCAN+SOC single point with band energies (56 atoms, 24 k-points, with a search for the band edges over many further k-points): 88 s on 16 vCPUs (AMD EPYC).", "Together these used 50 vCPU-minutes.", "Of these, the runs added for a study of the band edges with spin–orbit coupling (methods run: r²SCAN, r²SCAN+SOC) used 42 vCPU-minutes.", "A calculation may also rest on runs that weren't added for it."]}}